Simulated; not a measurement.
{"formula": "BaTi2F10", "space_group": "C2/c", "property": "relaxed structure and formation energy", "method": {"name": "r²SCAN", "program": "dft", "known_error": "On oxides and halides in our tests, it missed measured formation enthalpies by 0.07 eV per atom and volumes by 1% on average. Its competing phases and elements may have used one too. Put on one zero, their energies agreed within 0.13 meV per atom in nine of ten, but about one magnetic run in fifty ended in another state."}, "notes": ["A learned potential took the relaxation's first steps, and DFT finished it. No distortion of lower symmetry was looked for, except any that an order of spins or orbitals brings, so the crystal may be unstable against one.", "The hull is built from a list of measured and predicted phases of these elements, in the same method. Most of those were relaxed by a learned potential and then loosely by DFT, which in a few left the potential's cell as it was.", "In our tests the cohesive energies of 22 transition metals missed by 0.4 eV per atom on average, and a compound carries its elements' errors in proportion.", "A label such as F1 counts that element's sites, in the structure's order.", "The formation energy is relative to bcc Ba, ω-Ti (lower in r²SCAN than its usual form) and F₂ molecules.", "Our list of phases has no other structure of this formula, so none was compared.", "The gap of a halide in r²SCAN is typically 25 to 35% too narrow, by our tests."], "structure": {"cell": {"a": 6.016, "b": 14.763, "c": 8.387, "beta": 107.08}, "sites": [["Ba", "4e", 0, 0.0763, 0.25], ["Ti", "8f", 0.1936, 0.343, 0.1061], ["F", "4e", 0, 0.294, 0.25], ["F", "4e", 0, 0.8026, 0.25], ["F", "8f", 0.0814, 0.3607, 0.552], ["F", "8f", 0.1621, 0.208, 0.0757], ["F", "8f", 0.1835, 0.059, 0.9854], ["F", "8f", 0.2258, 0.4294, 0.2674]], "relaxed_in": "r²SCAN", "before_relaxation": {"source": "a guess, made by putting other elements into another crystal's structure, and relaxing or resizing it with learned potentials", "space_group": "C2/c", "cell": {"a": 5.904, "b": 14.878, "c": 8.423, "beta": 106.4}, "sites": [["Ba", "4e", 0, 0.0754, 0.25], ["Ti", "8f", 0.1935, 0.343, 0.1033], ["F", "4e", 0, 0.2956, 0.25], ["F", "4e", 0, 0.8011, 0.25], ["F", "8f", 0.0855, 0.3597, 0.5525], ["F", "8f", 0.1555, 0.2083, 0.0727], ["F", "8f", 0.185, 0.0594, 0.99], ["F", "8f", 0.2242, 0.4299, 0.2608]]}}, "values": {"formation_energy_eV_per_atom": -3.806, "energy_above_hull_meV_per_atom": 32, "cohesive_energy_eV_per_atom": 5.36, "band_gap_eV": 4.58, "gap_is_direct": false, "least_direct_gap_eV": 4.59, "density_g_per_cm3": 3.95, "volume_Å3_per_atom": 13.69, "magnetic_order": "none", "dimensions_of_bonding": 3, "is_polar": false, "nearest_neighbours_Å": {"Ti–F": 1.81, "Ba–F": 2.74}, "neighbours": {"Ba": "10 F at 2.74 to 2.80 Å [1 more F at 3.21 Å]", "Ti": "7 F at 1.81 to 2.10 Å [distorted TiF₇ pentagonal bipyramid]", "F1 and F2": "2 Ti at 1.98 to 2.04 Å (138 to 145° apart)", "F3 and F6": "1 Ti at 1.81 to 1.83 Å and 1 Ba at 2.74 to 2.76 Å", "F4": "2 Ti at 2.01 and 2.10 Å (114° apart) and 1 Ba at 2.78 Å", "F5": "1 Ti at 1.89 Å and 2 Ba at 2.77 and 2.80 Å"}, "shortest_distances_of_other_pairs_Å": {"Ti–Ti": 3.45, "Ba–Ti": 3.93}, "lowest_mixture_of_other_formulas": [{"formula": "BaTiF6", "space_group": "R-3m", "share_of_atoms": 0.615, "formation_energy_eV_per_atom": -3.973, "structure_is_from": "the Materials Project"}, {"formula": "TiF4", "space_group": "Pnma", "share_of_atoms": 0.385, "formation_energy_eV_per_atom": -3.623, "structure_is_from": "the Materials Project"}], "energy_above_that_mixture_meV_per_atom": 32}, "notes_on_the_results": {"notes": ["Through its 10 F, Ba shares edges with 2 Ba and 4 Ti, and corners with 4 Ti. Through its 7 F, Ti shares edges with 2 Ba and 1 Ti, and corners with 2 Ba and 2 Ti.", "The relaxed crystal is itself among the listed phases, one built by analogy with a form of BaZr₂F₁₀.", "No moments survive from a start with parallel spins.", "The band gap is indirect, from a point near k = (0.23, 0.08, 0.4) to Γ. The least direct gap lies at Γ. Here k is in the reciprocal axes of the conventional cell."]}, "run_times": {"relaxation_and_ground_state": ["The learned potential PET-MAD, first guess at the structure, which DFT may not use (26 atoms): 21 s on 4 vCPUs (AMD EPYC).", "r²SCAN single point, 2 runs (26 atoms): 10 s (120 k-points) and 12 s (40 k-points, spin-polarised) on 16 vCPUs (AMD EPYC).", "r²SCAN relaxation (26 atoms, 40 k-points, 5 steps): 11 s on 16 vCPUs (AMD EPYC).", "r²SCAN single point with band energies, 2 runs (26 atoms, 40 k-points): 12 s (bands at 34 k-points) and 16 s (bands at 69 k-points) on 16 vCPUs (AMD EPYC).", "Together these used 18 vCPU-minutes."]}}